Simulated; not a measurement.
{"formula": "InGaP2", "space_group": "I-42d", "property": "point defect", "of": {"defect": "In on Ga's site"}, "method": {"name": "r²SCAN supercell at one k-point, searched from several starting structures in PBEsol, corrected for its size, and set against HSE06's band edges", "program": "VASP 6.6.1, with our DFT code for the band edges and the permittivity, and pydefect 0.10.1 for the correction", "known_error": "This sort of defect wasn't checked systematically, but donors' levels deeper than 0.1 eV were 0.4 eV from measured ones on average, and anion vacancies' 0.6 eV; formation energies were 0.5 eV off for Schottky and Frenkel pairs, nearly all in halides, and a like calculation of neutral oxygen vacancies was 0.8 eV off."}, "notes": ["Charges from +2 to −2 were calculated, in a supercell of 48 atoms whose images lie 10.6 Å apart. There, at one mean-value k-point, away from Γ, VASP relaxed 13 defect structures with PBEsol, and then, with r²SCAN, the best at each charge that the defect held. A relaxation stops, often at its first step in the second functional, once it is predicted to gain under 4 meV more in the first or 8 meV in the second, and that gain is counted. One that runs out of steps may have up to 50 meV left. The size correction (after Kumagai and Oba) uses a static permittivity of 12.1 to 12.2 by axis.", "An electron that might trap itself beside it wasn't sought. Only the nearest neighbours are listed, so longer bonds may be left out.", "The remaining notes are on the crystal's structure and ground state.", "The gap in r²SCAN is typically 20 to 30% too narrow, by our tests."], "caution": "Some of these results are doubtful; see the notes after them.", "structure": {"cell": {"a": 5.69, "c": 11.279}, "sites": [["In", "4a", 0, 0, 0], ["Ga", "4b", 0, 0, 0.5], ["P", "8d", 0.2771, 0.25, 0.125]], "relaxed_in": "r²SCAN", "starting_structure": "a calculated one from the Alexandria database"}, "values": {"host_band_gap_eV": 1.97, "stable_charges": [0], "transition_levels": [], "formation_energy_with_fermi_level_at_valence_band_top_eV": {"0": 0.09}, "formation_energy_with_fermi_level_in_mid_gap_eV": 0.09, "growth_for_these_energies": {"favours_the_defect": "most", "chemical_potentials_from_elements_at_0_K_eV": {"In": 0.0, "Ga": -0.3}, "in_equilibrium_with": ["the phases into which the crystal would decompose, in its place", "solid InP from the Materials Project"]}}, "ground_state": {"method": "r²SCAN", "program": "our DFT code", "energy_above_hull_meV_per_atom": 12, "magnetic_order": "none"}, "notes_on_the_results": {"notes": ["Aligned by the mean electrostatic potential, HSE06's valence-band top lies 0.25 eV below r²SCAN's, and its conduction-band bottom 0.13 eV above r²SCAN's, whose gap is 1.59 eV with the supercell's settings. Unless it is said below, a deep level stays put while those edges move, so its depth changes by that edge's shift.", "The defect is neutral at every Fermi level, with no level in the gap.", "At a charge of 0, it has 4 P at 2.53 Å, where Ga had 4 P at 2.37 Å.", "These energies put the crystal 12 meV per atom above its competing phases of other formulas, which is within the functional's error, so it is taken as level with them, which narrows the chemical potentials' range or fixes them.", "With the Fermi level at the valence-band top, the formation energy is 1.69 eV at a charge of +2 and 6.03 eV at −2. By these runs those charges are never stable, and in a larger cell the defect may not keep them.", "The remaining notes are on the crystal's structure and ground state.", "Learned potentials relaxed some other structures of this formula and put them higher, and DFT didn't calculate them, so one may still be lower."]}, "run_times": {"this_property": ["Our DFT code, r²SCAN single point (8 atoms, 75 k-points): 7 s on 4 vCPUs (AMD EPYC).", "Our DFT code, HSE06 single point with band energies (8 atoms, 75 k-points, bands at 3 k-points): 41 s on 16 vCPUs (Intel Xeon).", "Our DFT code, r²SCAN single point with band energies (8 atoms, 5×5×5 k-mesh, bands at 4 k-points): 5 s on 4 vCPUs (AMD EPYC).", "Our DFT code, r²SCAN DFPT Γ-point phonons, permittivity and Born charges with their ground state (8 atoms, 75 k-points, 8×8×8 k-mesh for the density and further k-points of its own for the field's response): 34 s on 16 vCPUs (AMD EPYC).", "pydefect, finite-size charge corrections, 14 runs: 2 s each on 4 vCPUs (Intel Xeon), summing to 28 s.", "Its runs, timed or not, include those on the perfect crystal, and any on an element, but not those behind its hull of competing phases."]}}